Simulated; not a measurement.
{"formula": "KV4O8", "space_group": "I4/m", "property": "relaxed structure and formation energy", "method": {"name": "r²SCAN", "program": "dft", "known_error": "On oxides and halides in our tests, it missed measured formation enthalpies by 0.07 eV per atom and volumes by 1% on average. Its competing phases and elements may have used any of our builds. Put on one zero, their energies agreed within 0.13 meV per atom in nine of ten, but about one magnetic run in fifty ended in another state."}, "notes": ["A learned potential took the relaxation's first steps, and DFT finished it. No distortion of lower symmetry was looked for, except any that an order of spins or orbitals brings, so the crystal may be unstable against one.", "The hull is built from a list of measured and predicted phases of these elements, in the same method. Most of those were relaxed by a learned potential and then loosely by DFT, which in a few left the potential's cell as it was.", "In our tests the cohesive energies of 22 transition metals missed by 0.4 eV per atom on average, and a compound carries its elements' errors in proportion.", "The states at the Fermi level are averaged over about 0.1 eV.", "A label such as O1 counts that element's sites, in the structure's order.", "The formation energy is relative to bcc K, bcc V and O₂ molecules.", "Without a U, r²SCAN can turn an insulating oxide or halide with moments into a metal.", "r²SCAN can give a metal moments that are too large, or that the real one lacks, and can choose the wrong order."], "caution": "Some of these results are doubtful; see the notes after them.", "values": {"formation_energy_eV_per_atom": -2.618, "energy_above_hull_meV_per_atom": 12, "cohesive_energy_eV_per_atom": 5.87, "band_gap_eV": 0.0, "states_at_fermi_level_per_eV_per_atom": 0.36, "unenhanced_sommerfeld_coefficient_mJ_per_K2_per_mol_of_atoms": 0.85, "density_g_per_cm3": 4.28, "volume_Å3_per_atom": 11.06, "magnetic_order": "ferromagnetic", "kind_of_order_is_decided_in_this_method": false, "net_moment_μB_per_formula_unit": 5.0, "dimensions_of_bonding": 3, "is_polar": false, "nearest_neighbours_Å": {"V–O": 1.82, "K–O": 2.89}, "neighbours": {"K": "12 O (8 at 2.89 and 4 at 3.30 Å) and 2 K at 2.98 Å", "V": "6 O at 1.82 to 1.99 Å [VO₆ octahedron, angles 81 to 99°]", "O1": "3 V (1 at 1.82 and 2 at 1.99 Å) and 1 K at 3.30 Å", "O2": "3 V (2 at 1.96 and 1 at 1.98 Å) and 2 K at 2.89 Å"}, "shortest_distances_of_other_pairs_Å": {"V–V": 2.97, "K–V": 3.52}, "lowest_mixture_of_other_formulas": [{"formula": "V4O7", "space_group": "P-1", "share_of_atoms": 0.615, "formation_energy_eV_per_atom": -2.674, "structure_is_from": "the Materials Project"}, {"formula": "K3V3O8", "space_group": "P-3m1", "share_of_atoms": 0.294, "formation_energy_eV_per_atom": -2.553, "structure_is_from": "the Materials Project"}, {"formula": "K2V3O8", "space_group": "P4bm", "share_of_atoms": 0.091, "formation_energy_eV_per_atom": -2.586, "structure_is_from": "the Materials Project"}], "energy_above_that_mixture_meV_per_atom": 12}, "measured": ["Measured: volume 11.13 Å³/atom (diffraction)."], "structure": {"cell": {"a": 9.826, "c": 2.98}, "sites": [["K", "2a", 0, 0, 0], ["V", "8h", 0.145, 0.3277, 0], ["O", "8h", 0.0399, 0.666, 0], ["O", "8h", 0.3014, 0.6551, 0]], "relaxed_in": "r²SCAN", "before_relaxation": {"source": "a calculated one from the Materials Project", "space_group": "I4/m", "cell": {"a": 10.234, "c": 2.921}, "sites": [["K", "2a", 0, 0, 0], ["V", "8h", 0.1488, 0.3322, 0], ["O", "8h", 0.0398, 0.6652, 0], ["O", "8h", 0.2997, 0.6548, 0]]}}, "notes_on_the_results": {"notes": ["A like structure relaxes to a lower minimum, which may have another magnetic order, so the kind of order isn't decided.", "Through its 6 O, V shares edges with 4 V, and corners with 4 V (V–O–V 131°). That count leaves out K.", "Another structure of this formula, one from the Materials Project in space group I4/m, which starts out like the crystal and relaxes to a lower minimum, lies 8 meV per atom below the crystal. That structure has a formation energy of −2.627 eV per atom and 11.0 Å³ per atom, and is listed with 13 atoms in its primitive cell. On its own mesh of k-points, that structure's gap is zero in r²SCAN (a full calculation may find another magnetic order, and a gap that differs by about 1 eV)."]}, "run_times": {"relaxation_and_ground_state": ["r²SCAN single point, 2 runs (13 atoms, spin-polarised): 7 s (81 k-points) and 12 s (192 k-points, light settings) on 4 vCPUs (AMD EPYC).", "r²SCAN single point, 3 runs (spin-polarised): from 12 s (26 atoms, 96 k-points, light settings) to 16 s (13 atoms, 625 k-points) on 16 vCPUs (AMD EPYC), summing to 43 s.", "r²SCAN single point (26 atoms, 96 k-points, spin-polarised, light settings): 3 s on one H100 GPU.", "r²SCAN relaxation, 2 runs (spin-polarised): 5 s (13 atoms, 324 k-points, 9 steps) and 16 s (26 atoms, 160 k-points, 20 steps) on one H100 GPU.", "r²SCAN single point, 7 runs: from 4 s (13 atoms, 192 k-points, light settings) to 65 s (13 atoms, 768 k-points, spin-polarised) on 4 vCPUs, summing to 3.6 min.", "r²SCAN single point, 4 runs (spin-polarised): from 31 s (26 atoms, 384 k-points) to 3.4 min (52 atoms, 192 k-points) on 16 vCPUs (AMD EPYC), summing to 6.3 min.", "r²SCAN relaxation (26 atoms, 126 k-points, spin-polarised, 7 steps): 36 s on 4 vCPUs (AMD EPYC 9R45).", "r²SCAN relaxation (52 atoms, 80 k-points, spin-polarised, 12 steps): 3.3 min on 16 vCPUs (AMD EPYC).", "r²SCAN single point with band energies, 3 runs (13 atoms, 768 k-points, spin-polarised): from 43 s (bands at 23 k-points) to 85 s (bands at 17 k-points) on 4 vCPUs, summing to 3.0 min.", "Together these used 3.3 vCPU-hours and 24 s of an H100."]}}